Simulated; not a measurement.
{"formula": "MgTiO3", "space_group": "R-3", "property": "relaxed structure and ground state", "method": {"name": "PBEsol", "program": "dft", "in_general": "The crystal is relaxed with density functional theory in a plane-wave PAW code, using PBEsol, a GGA functional, with spin. DFT starts from a learned potential's guess (PET-MAD or PET-OMat) where that lies near the starting structure, and from the starting structure too where the guess goes far. A few collinear magnetic orders are tried wherever a moment survives, and the relaxation keeps the starting symmetry unless such an order lowers it. All this is at 0 K, for perfectly ordered crystals, without zero-point energy, spin–orbit coupling, a Hubbard U or long-range dispersion forces."}, "structure": {"cell": {"a": 5.05, "c": 13.859}, "sites": [["Mg", "6c", 0, 0, 0.1449], ["Ti", "6c", 0, 0, 0.3558], ["O", "18f", 0.0177, 0.3728, 0.9201]], "relaxed_in": "PBEsol", "starting_structure": "a measured one from the Crystallography Open Database", "before_relaxation": {"space_group": "R-3", "cell": {"a": 5.054, "c": 13.898}, "sites": [["Mg", "6c", 0, 0, 0.1444], ["Ti", "6c", 0, 0, 0.355], ["O", "18f", 0.0174, 0.3726, 0.9203]]}}, "values": {"volume_Å3_per_atom": 10.2, "density_g_per_cm3": 3.91, "formation_energy_eV_per_atom": -3.034, "band_gap_eV": 3.63, "least_direct_gap_eV": 3.65, "magnetic_order": "none"}, "measured": ["Measured at an unlisted temperature: a = 5.054 Å and c = 13.898 Å (Yamanaka, American Mineralogist, 2005; COD 9003758). The relaxed volume is 0.4% smaller. In the measured cell, the relaxed fractional coordinates put every atom within 0.02 Å of its measured place."], "notes_on_the_results": {"notes": ["Relaxed MgTiO₃: space group R-3, 10 atoms in the primitive cell, 10.20 Å³ per atom, 3.91 g/cm³", "Neighbours: Mg has 6 O (3 at 2.05 and 3 at 2.15 Å) [MgO₆ octahedron, angles 77 to 102°]. Ti has 6 O (3 at 1.86 and 3 at 2.09 Å) [TiO₆ octahedron, uneven bonds, angles 79 to 103°]. O has 2 Ti at 1.86 and 2.09 Å and 2 Mg at 2.05 and 2.15 Å. The shortest Mg–Ti distance is 2.92 Å, Mg–Mg 2.98 Å and Ti–Ti 2.98 Å.", "Formation energy: −3.034 eV per atom, from hcp Mg (space group P6_3/mmc), ω-Ti (space group P6/mmm; PBEsol puts this form 14 meV per atom lower than hcp Ti) and O₂ molecules.", "Magnetism: no moments survive from a start with parallel spins.", "Band gap (PBEsol): 3.63 eV, indirect, from a point near k = (0.43, −0.41, 0.35) to a point near k = (0.17, 0.33, 0.46). At their nearest, the two edges' k-points lie 0.23 Å⁻¹ apart. The least direct gap is 3.65 eV, at a point near k = (0.02, 0.43, 0.33). Here k is in the reciprocal axes of the conventional cell."]}, "run_times": {"this_calculation": ["PBEsol single point, 2 runs (10 atoms): 4 s (432 k-points) and 10 s (98 k-points, spin-polarised) on 4 vCPUs (Intel Xeon).", "PBEsol relaxation (10 atoms, 98 k-points, 6 steps): 20 s on 4 vCPUs (Intel Xeon).", "PBEsol single point with band energies, 3 runs (10 atoms, 98 k-points): from 3 s (bands at 66 k-points) to 4 s (bands at 92 k-points) on 4 vCPUs (Intel Xeon), summing to 10 s.", "Together these used 2.9 vCPU-minutes."]}}